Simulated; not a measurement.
{"formula": "U2PuO6", "space_group": "Immm", "property": "refractive index and optical absorption", "method": {"name": "r²SCAN+U by independent particles, moved to HSE06's gap, without excitons, local fields, phonons or spin–orbit coupling", "program": "dft", "known_error": "We have no test on magnets, and in our tests on 54 other crystals with direct gaps over 1.2 eV, it missed the refractive index measured below the gap by 3% on average."}, "notes": ["Spin–orbit coupling, which is left out, splits a partly filled f shell, and may change the gap and this spectrum markedly.", "The onsets share the error of HSE06's gap. In our tests on four magnetic dioxides of actinides, HSE06 missed the measured gap by 0.3 eV on average.", "Coordinates of k are in the reciprocal axes of the conventional cell.", "The remaining notes are on the crystal's structure and ground state.", "A partly filled 5f shell has several states in r²SCAN, and a calculation can end in one that is up to 0.1 eV per atom above the lowest, with another gap and another ranking of the magnetic orders.", "The ground state's moments on uranium and plutonium are the spins alone, without the orbital moments that spin–orbit coupling brings. The real moments on uranium and plutonium, and their order, may be quite different, or they may vanish.", "An order of f orbitals can distort a crystal far more here than it really does.", "r²SCAN puts the filled 5f levels of plutonium too high and the empty ones too low, so the real gap may be much wider than r²SCAN's, as it was by 1.5 to 2 eV in our tests of three dioxides.", "r²SCAN+U can choose the wrong magnetic order, or give one to a crystal that really has none."], "caution": "Some of these results are doubtful; see the notes after them.", "structure": {"cell": {"a": 3.864, "b": 5.44, "c": 11.563}, "sites": [["U", "4i", 0, 0, 0.3339], ["Pu", "2a", 0, 0, 0], ["O", "4h", 0, 0.2507, 0.5], ["O", "8l", 0, 0.2511, 0.1671]], "relaxed_in": "r²SCAN+U (U = 1 eV on uranium)", "starting_structure": "a calculated one from the Alexandria database"}, "values": {"refractive_index_at_long_wavelengths": 2.94, "electronic_permittivity": 8.65, "refractive_index_at_589_nm": 2.2, "refractive_index_at_589_nm_by_polarisation": {"along a": 2.45, "along b": 2.13, "along c": 2.0}, "birefringence_at_long_wavelengths": 0.675, "birefringence_at_589_nm": 0.862, "abbe_number": null, "onset_of_direct_absorption_at_1_per_μm_eV": 1.01, "onset_above_band_gap_eV": 0.11, "onset_of_direct_absorption_at_10_per_μm_eV": 1.04, "direct_absorption_at_589_nm_per_μm": 5.3, "efficiency_of_an_ideal_solar_cell_0.5_μm_thick_by_direct_absorption_percent": 26.5}, "ground_state": {"method": "r²SCAN+U", "program": "dft", "energy_above_hull_meV_per_atom": 5, "magnetic_order": "ferromagnetic"}, "notes_on_the_results": {"notes": ["Every transition is moved up by 0.65 eV, which makes the least direct gap 1.01 eV, as in HSE06. The band gap in HSE06 is 0.90 eV, and without phonons nothing is absorbed between the two.", "The transition across r²SCAN+U's least direct gap, at the zone-boundary point k = (0.5, 0.5, 0), is weak: its Kane energy 2|p|²/m is 0.04 eV, as a mean over polarisations (0.01 along a, 0.03 along b and 0.09 along c). No transition at that point up to 3.0 eV higher has a mean Kane energy of 1 eV. But absorption is strong just above that gap, so the transition across the least direct gap doesn't describe the edge.", "The polarisations' onsets lie close together: their spread, from where one reaches 1 per μm to where all do, is 0.02 eV.", "Up to 8 eV, the mean ε₂, smoothed by 0.1 eV, has peaks of 14 at 1.2 eV, 1.7 at 2.7 eV, 1.4 at 4.1 eV and 4.7 at 6.0 eV.", "Light of 589 nm lies above the direct gap, so the index there is the real part of a complex one, which we haven't tested and which can change fast with the wavelength. The mean index rises by 0.3779 from 656 to 486 nm, for an Abbe number of 3.2, which doesn't count, since the crystal absorbs at or near those wavelengths.", "Sunlight (AM1.5G) offers 52.1 mA/cm² above the band gap of 0.90 eV, of which a film 500 nm thick on a mirror, with no reflection at its front, absorbs 47.2 by direct transitions. With only the radiative loss of a perfect absorber with that gap, a film's efficiency would be 26.5%. That is as uncertain as the absorption near the edge.", "The shift exceeds the gap that it corrects, so the strength of the absorption near the edge is uncertain. Where that absorption is strong, the index is uncertain too, even at long wavelengths. In a magnet one shift for all transitions is crude, and those within an ion's own shell, which colour many such crystals, are missing. Its magnetic order, with its orbitals, has less symmetry than the given structure, and so adds to any difference between polarisations. Domains, or warmth, would average that part out. With uranium and Pu, spin–orbit coupling could lower the edge by anything from almost nothing to about 1.2 eV, and no value from this spectrum is corrected for that. If p, d or f levels of uranium and Pu form a band edge, spin–orbit coupling mixes them, which can brighten a weak or forbidden transition, though not one that parity forbids. r²SCAN+U misplaces the f levels of uranium and Pu, so the transitions from or to them are unreliable.", "The order of its spins splits polarisations that the given structure makes alike, so the spread of the onsets is unsure, and the birefringence may owe something to that order.", "The remaining notes are on the crystal's structure and ground state.", "An order of the f orbitals strains the crystal by up to 1.7% and shifts atoms by up to 0.04 Å, which is averaged out in the structure that is given."]}, "run_times": {"this_property": ["HSE06 single point with band energies, 2 runs (9 atoms, 72 k-points, bands at 7 k-points, spin-polarised): 12 to 15 min each on 16 vCPUs (AMD EPYC).", "PBEsol+U single point, 2 runs (9 atoms, 36 k-points, spin-polarised): 10 to 96 s each on 4 vCPUs (AMD EPYC).", "PBEsol+U search for the lowest filling of the orbitals (9 atoms, 36 k-points, spin-polarised, light settings): 2.3 min on 4 vCPUs (AMD EPYC).", "r²SCAN+U single point with independent-particle optics, 2 runs (9 atoms, 360 k-points, spin-polarised): 2.2 min (1 k-point for the optics, 48 empty bands) and 11 min (63 empty bands, k·p interpolation between the k-points) on 16 vCPUs (AMD EPYC).", "Together these used 11 vCPU-hours."]}}